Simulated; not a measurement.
{"formula": "Sc2HfN2", "space_group": "R-3m", "property": "magnetic ground state among collinear orders", "method": {"name": "r²SCAN", "program": "dft", "known_error": "On metals with no moment on V to Ni or in an f shell in our tests, it told rightly whether a magnet has a net moment or is an antiferromagnet in 4 of 7, gave moments to 7 of 18 that have no magnetic order, and made weak magnets' moments several times too large. Its competing phases and elements may have used one too. Put on one zero, their energies agreed within 0.13 meV per atom in nine of ten, but about one magnetic run in fifty ended in another state."}, "notes": ["The moments are spins alone, and a site's is that within a sphere whose radius is about 0.4 of its atom's shortest bond.", "The values leave out spin–orbit coupling."], "caution": "Some of these results are doubtful; see the notes after them.", "values": {"magnetic_order": "antiferromagnetic", "kind_of_order_is_decided_in_this_method": true, "net_moment_μB_per_formula_unit": 0.0, "site_moments_μB": {"Sc": [0.15, -0.15]}, "list_of_orders": [{"order": "the ground state's order", "energy_meV_per_magnetic_atom": -25}, {"order": "parallel spins", "energy_meV_per_magnetic_atom": 0}, {"order": "no moments", "energy_meV_per_magnetic_atom": 5.8}]}, "structure": {"cell": {"a": 3.211, "c": 23.782}, "sites": [["Sc", "6c", 0, 0, 0.2274], ["Hf", "3a", 0, 0, 0], ["N", "6c", 0, 0, 0.3877]], "relaxed_in": "r²SCAN", "starting_structure": "a calculated one from the Alexandria database"}, "ground_state": {"method": "r²SCAN", "program": "dft", "energy_above_hull_meV_per_atom": 81}, "notes_on_the_results": {"notes": ["By their coarse meshes of k-points, the list's energies can be several meV off.", "Spins are parallel out to 3.21 Å, and opposed in all of the Sc–Sc pairs at 3.43 Å and in all at 4.70 Å. The spins form alternating (001) layers, 2.9 to 5.0 Å apart. Only some starts reach its moments, and DFT often gives such a metal moments that the real one lacks, so this one's may not be real.", "This is the lowest state found from seven collinear starts. The list's distances and energies, per Sc, are from rougher runs with fewer k-points, on the structure relaxed from parallel spins. With the two compared states relaxed and with the full k-points, this state lies 25 meV per Sc below parallel spins. The list leaves out further states, from −6.5 up."]}}